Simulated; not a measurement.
{"formula": "TlCu(CO3)(OH)", "space_group": "P6_3/m", "property": "Bader charges", "method": {"name": "r²SCAN+U+rVV10 (U = 3 eV on Cu), with Bader's analysis of the density", "program": "our DFT code", "known_error": "In our tests on over 100 crystals, our DFT code's and VASP's mean charges of an element differed by 0.01 e in the median, and by about 0.3 e at most, in perchlorates, where our DFT code's match a calculation with all the electrons."}, "notes": ["Sites are numbered by element in the order of the structure's list, and are given only where an element's atoms differ by 0.05 e or more.", "A Bader charge is not an oxidation state: in a salt it's usually smaller, and in an alloy it also counts how the atoms share the space.", "Our own script averages the atoms' charges, and gives any maximum of the density on a bond between two like atoms of a non-metal or metalloid to those atoms.", "The values leave out spin–orbit coupling.", "The remaining notes are on the crystal's structure and ground state.", "In our tests on ten oxides and oxychlorides of divalent Cu, the gap in r²SCAN with a U missed measured ones by 0.4 eV on average, and was from 1.0 too narrow to 0.4 too wide.", "r²SCAN+U+rVV10 can choose the wrong magnetic order, or give one to a crystal that really has none.", "Where Cu is beyond divalent, the gap and the moments can be false: r²SCAN with a U gave both to LaCuO₃, whose films are paramagnetic metals (Wang et al., arXiv:2504.07369, 2025)."], "caution": "The crystal's structure or ground state is in some doubt; see the notes after the results.", "values": {"mean_charges_e": {"Tl": 0.77, "Cu": 1.28, "H": 0.57, "C": 2.35, "O": -1.24}, "charges_of_unlike_sites_e": {"O1": -1.16, "O2": -1.3, "O3": -1.26}, "mean_basin_volumes_Å3": {"Tl": 31.6, "Cu": 9.3, "H": 2.9, "C": 3.4, "O": 13.4}}, "structure": {"cell": {"a": 10.761, "c": 6.059}, "sites": [["Tl", "6h", 0.1318, 0.2791, 0.25], ["Cu", "6g", 0.5, 0, 0], ["H", "6h", 0.198, 0.6008, 0.25], ["C", "6h", 0.4304, 0.1973, 0.25], ["O", "6h", 0.1134, 0.5069, 0.25], ["O", "6h", 0.3928, 0.292, 0.25], ["O", "12i", 0.1481, 0.7006, 0.5643]], "relaxed_in": "r²SCAN+U+rVV10 (U = 3 eV on Cu)", "starting_structure": "a calculated one from the Materials Project"}, "ground_state": {"method": "r²SCAN+U+rVV10", "program": "our DFT code", "energy_above_hull_meV_per_atom": 6, "magnetic_order": "ferromagnetic", "kind_of_order_is_decided_in_this_method": false}, "notes_on_the_results": {"notes": ["The remaining notes are on the crystal's structure and ground state.", "The magnetic order is undecided, since the lowest states are too close to rank with confidence."]}, "run_times": {"this_property": ["Our DFT code, r²SCAN+U+rVV10 single point with Bader charges (48 atoms, 96 k-points, spin-polarised): 83 s on 16 vCPUs (AMD EPYC)."]}}